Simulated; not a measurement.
{"formula": "Gd3Al4AmO12", "space_group": "Pm", "property": "band gap", "method": {"name": "HSE06, without phonons or spin–orbit coupling", "program": "our DFT code", "known_error": "We have no test on such magnets, and in our tests on four magnetic dioxides of actinides HSE06 missed the measured gap by 0.3 eV on average."}, "notes": ["Whether the gap is direct is left open, since the calculated cell is nearly 2 copies of a smaller one, whose bands it folds together.", "With americium this gap may depend on the code: in our one test, of its diiodide, VASP's was 0.4 eV narrower than our DFT code's.", "Spin–orbit coupling, which is left out, splits a partly filled f shell, and may change this gap markedly.", "The remaining notes are on the crystal's structure and ground state.", "Nearly all the compounds of Am from which the hull is built are copies of like elements' compounds, so a missing competing phase is likelier than usual.", "A partly filled 5f shell has several states in r²SCAN, and a calculation can end in one that is up to 0.1 eV per atom above the lowest, with another gap and another ranking of the magnetic orders. In our tests against measurement, r²SCAN bound trivalent americium too weakly, by about 0.8 eV for each Am atom, and tetravalent by 0.4. So it can make americium divalent where it really isn't.", "The ground state's moments on americium are the spins alone, without the orbital moments that spin–orbit coupling brings. In trivalent americium, the usual kind, the orbital moment cancels the spin, so americium may really have no moment.", "r²SCAN puts the filled 5f levels of americium too high and the empty ones too low, so the real gap may be much wider than r²SCAN's, as it was by 1.5 to 2 eV in our tests of three dioxides.", "r²SCAN can choose the wrong magnetic order, or give one to a crystal that really has none."], "caution": "The crystal's structure or ground state is in some doubt; see the notes after the results.", "values": {"band_gap_eV": 3.27, "gap_type": null, "least_direct_gap_eV": null, "band_gap_with_spin_orbit_eV": null}, "structure": {"cell": {"a": 5.26, "b": 7.477, "c": 5.302, "beta": 89.88}, "sites": [["Gd", "1a", 0, 0, 0], ["Gd", "1a", 0.486, 0, 0.4965], ["Gd", "1b", 0.4989, 0.5, 0.4244], ["Al", "2c", 0.4921, 0.2484, 0.9596], ["Al", "2c", 0.9911, 0.2489, 0.4615], ["Am", "1b", 0.9857, 0.5, 0.9336], ["O", "1a", 0.5625, 0, 0.9416], ["O", "1a", 0.9218, 0, 0.4499], ["O", "1b", 0.0609, 0.5, 0.4626], ["O", "1b", 0.4308, 0.5, 0.9785], ["O", "2c", 0.2062, 0.2141, 0.7458], ["O", "2c", 0.2754, 0.2103, 0.2443], ["O", "2c", 0.7036, 0.2866, 0.6716], ["O", "2c", 0.7747, 0.2805, 0.176]], "relaxed_in": "r²SCAN", "starting_structure": "a guess, made by putting other elements into another crystal's structure, with its cell estimated from like compounds, by learned potentials and a fit to DFT's volumes"}, "ground_state": {"method": "r²SCAN", "program": "our DFT code", "energy_above_hull_meV_per_atom": 5, "band_gap_eV": 0.62, "band_gap_with_spin_orbit_eV": 0.48, "magnetic_order": "ferrimagnetic", "kind_of_order_is_decided_in_this_method": false}, "notes_on_the_results": {"notes": ["HSE06 with spin–orbit coupling isn't set up here for magnets. The change that the coupling makes in r²SCAN would leave a gap of 3.13 eV, but what it does to this partly filled shell there needn't hold in HSE06.", "The remaining notes are on the crystal's structure and ground state.", "The magnetic order is undecided, since the lowest states are too close to rank with confidence.", "The gap depends on the order: in r²SCAN and on the same k-points, another state, with opposed spins and no net moment, has a gap that is 0.05 eV wider."]}, "run_times": {"this_property": ["Our DFT code, HSE06 single point, 2 runs (20 atoms, 32 k-points, spin-polarised): 3.4 to 3.9 min each on 16 vCPUs (Intel Xeon).", "Our DFT code, PBEsol+U single point, 2 runs (20 atoms, 12 k-points, spin-polarised): 23 to 27 s each on 4 vCPUs (Intel Xeon).", "Our DFT code, PBEsol+U search for the lowest filling of the orbitals (20 atoms, 12 k-points, spin-polarised, light settings): 2.4 min on 4 vCPUs (Intel Xeon).", "Together these used 2.2 vCPU-hours."]}}